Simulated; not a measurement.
{"formula": "HfZrMnCo", "space_group": "F-43m", "property": "orbital make-up of the electronic states", "method": {"name": "r²SCAN, with Löwdin's projections of the states", "program": "our DFT code", "known_error": "In our tests on 61 crystals, our DFT code and VASP agreed within 0.05 eV on a centre and 1 point on a share nine times in ten, but another choice of orbitals often changes a share by 10 to 60% of itself, and typically moves a centre by 0.1 eV, or by 0.3 for an early metal's d and 0.7 for a metal's p."}, "notes": ["Our DFT code projects the states on free atoms' orbitals, made orthogonal by Löwdin's method, and our own script averages over energy, so counts and shares are approximate.", "A shell's centre is the mean energy of the middle 80% of its filled states, over all its element's atoms, and its marks are the means around their 10% and 90% points. Its count includes its share of the bonds, so a formally empty shell has one too.", "Energies are from the Fermi level, and states are counted down to −12 eV, or −17 for Hf 5d and Zr 4d. A shell may have gaps between its marks, so its centre is a mean and needn't be a level. Weight in a distant band can pull a mark far out, and the centre too.", "Densities of states are of both spins, and are converged to about 5%, except beside narrow peaks and in dips. Those at the Fermi level are averaged over about 0.1 eV, so beside a steep edge they take in its tail.", "The rest of the states lies in shells that aren't named, such as most elements' outer s, or in no orbital, as between the atoms. Most metals' empty p shells aren't projected on, so their neighbours' counts and shares take in part of that weight.", "These states are calculated without spin–orbit coupling, which would split Hf 5d.", "The remaining notes are on the crystal's structure and ground state.", "r²SCAN puts the magnetic metals Cr, Fe and Co too low in energy beside many of their compounds, so one that has been made can seem unstable, most of all where that element is among its competing phases.", "r²SCAN can give a metal moments that are too large, or that the real one lacks, and can choose the wrong order."], "caution": "The crystal's structure or ground state is in some doubt; see the notes after the results.", "values": {"filled_shells": {"Hf 5d": {"electrons_per_atom": 3.1, "centre_eV": -2.18, "lower_mark_eV": -3.9, "upper_mark_eV": -0.8}, "Zr 4d": {"electrons_per_atom": 3.2, "centre_eV": -2.24, "lower_mark_eV": -4.0, "upper_mark_eV": -0.8}, "Mn 3d": {"electrons_per_atom": 6.0, "centre_eV": -1.19, "lower_mark_eV": -2.7, "upper_mark_eV": -0.5}, "Co 3d": {"electrons_per_atom": 7.8, "centre_eV": -2.26, "lower_mark_eV": -3.5, "upper_mark_eV": -1.0}}, "states_at_the_fermi_level_per_eV_per_atom": 0.39, "mean_states_per_eV_per_atom_in_ranges_from_the_fermi_level": {"−1.5 to 0 eV": 1.47, "−0.3 to 0 eV": 0.29, "0 to 0.3 eV": 0.52, "0 to 1.5 eV": 0.65}, "shares_at_the_fermi_level_percent": {"Mn 3d": 34, "Zr 4d": 17, "Hf 5d": 16, "Co 3d": 10, "the rest": 22}, "states_at_the_fermi_level_per_eV_per_atom_of_its_element": {"Hf 5d": 0.25, "Zr 4d": 0.27, "Mn 3d": 0.54, "Co 3d": 0.16}}, "structure": {"cell": {"a": 6.33}, "sites": [["Hf", "4a", 0, 0, 0], ["Zr", "4b", 0.5, 0.5, 0.5], ["Mn", "4c", 0.25, 0.25, 0.25], ["Co", "4d", 0.75, 0.75, 0.75]], "relaxed_in": "r²SCAN", "starting_structure": "a calculated one from the Alexandria database"}, "ground_state": {"method": "r²SCAN", "program": "our DFT code", "energy_above_hull_meV_per_atom": 129, "magnetic_order": "antiferromagnetic"}, "notes_on_the_results": {"notes": ["Within 1.5 eV of the Fermi level the density of states, per eV and atom and averaged over about 0.1 eV, is highest (2.59) at −1.05 eV. It stays above half of that from −2.63 to −0.53 eV, which reaches beyond those 1.5 eV. Within 1.5 eV of the Fermi level it is lowest (0.28) at −0.20 eV.", "The remaining notes are on the crystal's structure and ground state.", "In its magnetic order, a distortion strains the crystal by up to 0.2%, which is averaged out in the structure that is given."]}, "run_times": {"this_property": ["Our DFT code, r²SCAN single point with density of states (8 atoms, 384 k-points, 2,475-point k-mesh for the density of states, spin-polarised): 66 s on 16 vCPUs (AMD EPYC)."]}}